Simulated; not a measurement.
{"formula": "Pt2ZrIn", "space_group": "P6_3/mmc", "property": "optical response and colour of a metal", "method": {"name": "r²SCAN", "program": "dft", "known_error": "In our tests on 21 metals, its reflectance near 633 nm missed the measured one by 4 percentage points in the median, but by 19 to 28 in copper, TiN and AuAl₂, and in an earlier test by 38 in VN."}, "notes": ["The spectrum is that of independent particles, without local fields or spin–orbit coupling. The free electrons' damping isn't calculated, but taken as 0.1 eV. The transitions between bands are smeared by 0.1 eV, and their lifetimes, which would smooth peaks and dips, are left out.", "A reflectance is a flat surface's at normal incidence, and the colour is that of its mirror reflection in daylight. They and ε are means over polarisations. The film is free-standing and has that mean ε, and the sunlight is AM1.5G. The sphere is far smaller than the wavelength, and a value for a range is a mean over photon energy. The dip is the lowest clear local minimum from 390 to 750 nm, and its place is only rough.", "The lowest plasmon is taken as the first energy at which ε₁ rises through zero with an ε₂ under 2, or under 5 if that zero is sharp. The strongest peak of energy loss can lie far higher. Over 8 eV ε₁ often grazes zero, so the plasmon can be many eV wide, and another zero could have counted. Its energy hasn't been tested against measurement."], "values": {"unscreened_plasma_energy_of_free_electrons_eV": 4.43, "least_unscreened_plasma_energy_over_polarisations_eV": 3.68, "polarisation_of_plasmon_and_onset": "across c", "lowest_plasmon_eV": 12.73, "interband_onset_eV": null, "reflectance_percent": {"450 nm": 49, "550 nm": 45, "633 nm": 35, "650 nm": 35}, "permittivity_at_633_nm": {"ε1": 9.6, "ε2": 9.0}, "dip_in_reflectance": {"wavelength_nm": 660, "reflectance_percent": 34}, "interband_ε2": {"0.5 eV": 18, "0.75 eV": 9.6, "1 eV": 16, "1.25 eV": 22, "1.5 eV": 12, "2 eV": 8.8, "3 eV": 16, "5 eV": 8.9}, "colour_CIELAB": {"L*": 72, "a*": -8, "b*": -6, "C*": 10}, "sunlight_absorbed_by_an_opaque_piece_percent": 51, "daylight_through_a_10_nm_film_percent": 28, "width_of_hyperbolic_range_eV": 0.0, "absorption_of_a_small_sphere_in_water_um2_per_um3": {"400 to 700 nm": 10, "700 to 1350 nm": 7.7}, "mean_interband_ε2_from_800_to_2500_nm": 16}, "structure": {"cell": {"a": 4.48, "c": 8.623}, "sites": [["Pt", "4f", "1/3", "2/3", 0.5906], ["Zr", "2c", "1/3", "2/3", 0.25], ["In", "2a", 0, 0, 0]], "relaxed_in": "r²SCAN", "starting_structure": "a calculated one from the Alexandria database"}, "ground_state": {"method": "r²SCAN", "program": "dft", "energy_above_hull_meV_per_atom": 10, "magnetic_order": "none"}, "notes_on_the_results": {"notes": ["The free electrons' plasma energy is 4.43 eV (4.8 across c and 3.7 along c). The plasmon is given for light polarised across c, where the crystal conducts best. That polarisation's ε₁ first rises through zero at 0.94 eV, but with an ε₂ of 17 that is too damped to count as a plasmon. The lowest zero that is sharp, or has little loss, is the plasmon at 12.73 eV.", "Up to 8 eV, the mean ε₂ of the transitions between bands has local peaks of 24 at 1.2 eV and 23 at 2.5 eV. For light polarised across c, the ε₂ of the transitions between bands is already over 1 at 0.3 eV, the lowest energy that is looked at, so no onset is given. A clear window, in which it stays under 1 just above the plasmon, is looked for only where the plasmon lies under 5 eV.", "At 633 nm, depending on the polarisation, it reflects 34% across c and 39% along c, a contrast of 5 points.", "Between 0.5 and 5 eV, a small sphere of it in water absorbs with its most prominent peak at 1.65 eV, where its cross-section for each volume is 13 μm² per μm³ and ε is 0.45 + 9.8i for the polarisation that absorbs most. By 5 eV that cross-section has risen further, to 58. The sphere's plasmon needs ε₁ near −3.5 and a small ε₂.", "From 1.18 eV to 1.63 eV, ε₁ is negative for one polarisation and positive for another, and that is the widest of several such stretches. But to count as hyperbolic it has to be larger in size than ε₂ in both, and no such range is 0.05 eV wide. Within that stretch it comes nearest at 1.40 eV, where ε is −7.6 + 17i across c and 9.3 + 13i along c."]}, "run_times": {"this_property": ["r²SCAN single point with independent-particle optics (8 atoms, 500 k-points, 136 bands, k·p interpolation between the k-points): 59 s on 4 vCPUs (AMD EPYC)."]}}